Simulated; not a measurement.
{"formula": "Mg3CuSi2", "space_group": "Pnma", "property": "relaxed structure and formation energy", "method": {"name": "r²SCAN", "program": "dft", "known_error": "On alloys and other crystals with few anions or none in our tests, it missed measured formation enthalpies by 0.05 eV per atom and volumes by 1.5% on average. Its competing phases and elements may have used any of our builds. Put on one zero, their energies agreed within 0.13 meV per atom in nine of ten, but about one magnetic run in fifty ended in another state."}, "notes": ["A learned potential took the relaxation's first steps, and DFT finished it. No distortion of lower symmetry was looked for, except any that an order of spins or orbitals brings, so the crystal may be unstable against one.", "The hull is built from a list of measured and predicted phases of these elements, in the same method. Most of those were relaxed by a learned potential and then loosely by DFT, which in a few left the potential's cell as it was.", "In our tests the cohesive energies of 22 transition metals missed by 0.4 eV per atom on average, and a compound carries its elements' errors in proportion.", "The states at the Fermi level are averaged over about 0.1 eV.", "A label such as Mg1 counts that element's sites, in the structure's order.", "The formation energy is relative to hcp Mg, fcc Cu and diamond Si.", "Our list of phases has no other structure of this formula, so none was compared."], "structure": {"cell": {"a": 10.379, "b": 3.928, "c": 10.713}, "sites": [["Mg", "4c", 0.0534, 0.25, 0.1145], ["Mg", "4c", 0.2166, 0.25, 0.7937], ["Mg", "4c", 0.3763, 0.25, 0.0488], ["Cu", "4c", 0.1228, 0.25, 0.3629], ["Si", "4c", 0.3069, 0.25, 0.486], ["Si", "4c", 0.4835, 0.25, 0.8073]], "relaxed_in": "r²SCAN", "before_relaxation": {"source": "a calculated one from the Alexandria database", "space_group": "Pnma", "cell": {"a": 10.467, "b": 4.02, "c": 10.425}, "sites": [["Mg", "4c", 0.0511, 0.25, 0.1122], ["Mg", "4c", 0.2155, 0.25, 0.7964], ["Mg", "4c", 0.3732, 0.25, 0.0561], ["Cu", "4c", 0.1224, 0.25, 0.3652], ["Si", "4c", 0.3069, 0.25, 0.4946], ["Si", "4c", 0.4822, 0.25, 0.8061]]}}, "values": {"formation_energy_eV_per_atom": -0.088, "energy_above_hull_meV_per_atom": 111, "cohesive_energy_eV_per_atom": 3.15, "band_gap_eV": 0.0, "states_at_fermi_level_per_eV_per_atom": 0.34, "unenhanced_sommerfeld_coefficient_mJ_per_K2_per_mol_of_atoms": 0.79, "density_g_per_cm3": 2.93, "volume_Å3_per_atom": 18.2, "magnetic_order": "none", "dimensions_of_bonding": 3, "is_polar": false, "nearest_neighbours_Å": {"Cu–Si": 2.32, "Mg–Si": 2.65, "Mg–Cu": 2.68}, "neighbours": {"Mg1": "1 Cu at 2.76 Å, 5 Si (1 at 2.78, 2 at 2.80 and 2 at 2.88 Å) and 3 Mg (2 at 3.33 and 1 at 3.42 Å)", "Mg2": "4 Si (1 at 2.65, 1 at 2.77 and 2 at 2.86 Å), 2 Cu at 2.68 Å and 3 Mg (1 at 3.20 and 2 at 3.42 Å) [1 more Si at 3.43 Å]", "Mg3": "3 Cu (1 at 2.73 and 2 at 2.80 Å), 5 Si (2 at 2.81, 1 at 2.82 and 2 at 2.89 Å) and 6 Mg (1 at 3.20, 2 at 3.40 and 3 at 3.42 Å)", "Cu": "3 Si (1 at 2.32 and 2 at 2.33 Å) and 6 Mg at 2.68 to 2.80 Å", "Si1": "1 Cu at 2.32 Å and 7 Mg at 2.78 to 2.86 Å [1 more Mg at 3.43 Å]", "Si2": "2 Cu at 2.33 Å (115° apart) and 7 Mg at 2.65 to 2.89 Å"}, "shortest_distances_of_other_pairs_Å": {"Si–Si": 3.9, "Cu–Cu": 3.93}, "lowest_mixture_of_other_formulas": [{"formula": "Mg2Si", "space_group": "Fm-3m", "share_of_atoms": 0.583, "formation_energy_eV_per_atom": -0.204, "structure_is_from": "the Materials Project"}, {"formula": "Mg2Cu3Si", "space_group": "P6_3/mmc", "share_of_atoms": 0.333, "formation_energy_eV_per_atom": -0.241, "structure_is_from": "the Materials Project"}, {"formula": "Si", "share_of_atoms": 0.083}], "energy_above_that_mixture_meV_per_atom": 111}, "notes_on_the_results": {"notes": ["No lower state came from starting with parallel or opposed spins."]}, "run_times": {"relaxation_and_ground_state": ["The learned potential PET-MAD, first guess at the structure, which DFT may not use (24 atoms): 14 s on 4 vCPUs (Intel Xeon).", "r²SCAN single point, 2 runs (24 atoms): 25 s (84 k-points, light settings) and 45 s (24 k-points, spin-polarised) on 4 vCPUs (Intel Xeon).", "r²SCAN single point, 11 runs: from 13 s (24 atoms, 84 k-points, spin-polarised, light settings) to 43 s (48 atoms, 48 k-points, spin-polarised, light settings) on 16 vCPUs, summing to 4.6 min.", "r²SCAN relaxation (24 atoms, 90 k-points, 6 steps): 26 s on 16 vCPUs (Intel Xeon).", "r²SCAN single point with band energies (24 atoms, 108 k-points, bands at 129 k-points): 61 s on 16 vCPUs (Intel Xeon).", "Together these used 1.7 vCPU-hours."]}}